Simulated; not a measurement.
{"formula": "LiTaO3", "space_group": "R3c", "property": "the elastic constants, and the bulk, shear and Young's moduli, in a hybrid", "method": {"name": "small strains in a hybrid, starting from the crystal as relaxed in r²SCAN0", "program": "dft", "run_in": "r²SCAN0", "as_run": ["The DFT code strained the relaxed crystal in r²SCAN0. Its stresses are corrected for a coarse k-mesh by runs of r²SCAN."], "in_general": "The crystal is strained slightly along each independent direction, in the hybrid that relaxed it and its own magnetic order. Each cell's atoms are relaxed on a coarse k-mesh, and r²SCAN's change of stress on a fine one corrects for that, except in a magnetic or correlated insulator, or where a strain nearly closes r²SCAN's gap. The moduli are Hill's means at 0 K. The DFT code relaxes the crystal and each strained cell's atoms, and gives the stresses. Our own scripts combine them and fit the constants."}, "notes": ["The DFT code strained the relaxed crystal in r²SCAN0. Its stresses are corrected for a coarse k-mesh by runs of r²SCAN."], "structure": {"cell": {"a": 5.106, "c": 13.728}, "sites": [["Li", "6a", 0, 0, 0], ["Ta", "6a", 0, 0, 0.2168], ["O", "18b", 0.0473, 0.344, 0.2856]], "relaxed_in": "r²SCAN0", "starting_structure": "a measured one from the Crystallography Open Database"}, "values": {"bulk_modulus_in_GPa": 142, "shear_modulus_in_GPa": 101, "Young's_modulus_in_GPa": 245}, "notes_on_the_results": {"notes": ["Elastic constants in GPa (atoms relaxed under strains of about 1%, x along a and y in the plane of a and b): C₁₁ = 258, C₁₂ = 54.6, C₁₃ = 89.8, C₃₃ = 305, C₄₄ = 105, C₁₄ = −10.1.", "A polycrystal, by Hill's mean: bulk modulus 142 GPa, shear modulus 101 GPa, Young's modulus 245 GPa, Poisson's ratio 0.21.", "Held at the hybrid's lattice and not its own, and with its atoms relaxed, r²SCAN gives a bulk modulus of 145 GPa and a shear modulus of 96.6 GPa."]}, "run_times": {"this_calculation": ["r²SCAN relaxation in a fixed cell for the elastic constants (10 atoms, 6×6×6 k-mesh, 5 steps): 30 s on 4 vCPUs (Intel Xeon).", "r²SCAN relaxation in a fixed cell for the elastic constants, 4 runs (10 atoms, 6×6×6 k-mesh): from 6 s (5 steps) to 17 s (7 steps) on 16 vCPUs, summing to 45 s.", "r²SCAN0 relaxation in a fixed cell for the elastic constants, 4 runs (10 atoms, 3×3×3 k-mesh): from 9 s (4 steps) to 46 s (5 steps) on 16 vCPUs, summing to 90 s.", "r²SCAN single point for the elastic constants, 8 runs (10 atoms): from 8 s (3×3×3 k-mesh) to 16 s (6×6×6 k-mesh) on 4 vCPUs (Intel Xeon), summing to 89 s.", "Together these used 44 vCPU-minutes."]}}